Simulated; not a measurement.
{"formula": "RbTiO(PO4)", "space_group": "Pna2_1", "property": "the elastic constants, and the bulk, shear and Young's moduli", "method": {"name": "small strains, starting from the crystal as relaxed in vdW-DF-cx", "program": "VASP 6.6.1", "run_in": "vdW-DF-cx", "as_run": ["VASP strained the relaxed crystal, in vdW-DF-cx."], "in_general": "The cell is strained slightly along each independent direction, its atoms are relaxed, and the elastic constants are read from the stresses, in the ground state's own method and magnetic order. The moduli are Hill's means for a dense polycrystal at 0 K. They say how a perfect crystal gives at first, and nothing of when it yields or breaks. Our DFT code, VASP or ABINIT gives the forces and stresses, and our own scripts fit the constants to them. Outside our DFT code they also relax the atoms, and they correct VASP's stress for its cutoff."}, "notes": ["VASP strained the relaxed crystal, in vdW-DF-cx."], "values": {"bulk_modulus_in_GPa": 85, "shear_modulus_in_GPa": 53, "Young's_modulus_in_GPa": 131}, "structure": {"cell": {"a": 12.975, "b": 6.522, "c": 10.551}, "sites": [["Rb", "4a", 0.107, 0.191, 0], ["Rb", "4a", 0.1168, 0.7819, 0.2487], ["Ti", "4a", 0.1281, 0.4988, 0.5676], ["Ti", "4a", 0.2466, 0.7618, 0.8172], ["P", "4a", 0.0006, 0.3337, 0.3128], ["P", "4a", 0.1799, 0.0029, 0.5605], ["O", "4a", 0.0129, 0.4808, 0.4254], ["O", "4a", 0.0128, 0.5395, 0.6888], ["O", "4a", 0.0951, 0.8071, 0.8339], ["O", "4a", 0.0985, 0.2002, 0.2929], ["O", "4a", 0.1121, 0.1924, 0.5895], ["O", "4a", 0.1134, 0.8126, 0.5298], ["O", "4a", 0.2202, 0.4594, 0.431], ["O", "4a", 0.2223, 0.551, 0.6845], ["O", "4a", 0.2481, 0.46, 0.175], ["O", "4a", 0.2476, 0.5433, 0.9451]], "relaxed_in": "vdW-DF-cx", "starting_structure": "a measured one from the Crystallography Open Database"}, "notes_on_the_results": {"notes": ["Elastic constants in GPa (atoms relaxed under strains of about 1%, x along a and y in the plane of a and b): C₁₁ = 159, C₁₂ = 40.8, C₁₃ = 46.6, C₂₂ = 156, C₂₃ = 56.4, C₃₃ = 164, C₄₄ = 54.3, C₅₅ = 53.0, C₆₆ = 44.7.", "A polycrystal, by Hill's mean: bulk modulus 85.1 GPa, shear modulus 52.5 GPa, Young's modulus 131 GPa, Poisson's ratio 0.24."]}, "run_times": {"this_calculation": ["The learned potential PET-OMat, finite-difference Hessian to precondition DFT's relaxation, 7 runs (64 atoms): 25 to 48 s each on 4 vCPUs (AMD EPYC), summing to 5.2 min.", "VASP, vdW-DF-cx relaxation in a fixed cell for the elastic constants, 7 runs (64 atoms, 24 k-points): from 27 min (2 steps) to 1.7 h (5 steps) on 32 vCPUs, summing to 6.8 h.", "Together these used 219 vCPU-hours."]}}